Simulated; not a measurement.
{"material": "a (001) superlattice of perovskite SrTiO₃ and BaZrO₃, with 1 and 1 planes of cations in turn, stress-free", "wanted": "its permittivity, soft modes and gap, as a capacitor's dielectric", "series": ["a (001) superlattice of perovskite SrTiO₃ and another oxide, with 1 and 1 planes of cations in turn, stress-free: that oxide changes", "a (hkl) superlattice of perovskite SrTiO₃ and BaZrO₃, with 1 and 1 planes of cations in turn, stress-free: the layers' plane changes", "a (001) superlattice of perovskite SrTiO₃ and BaZrO₃, stress-free: the number of planes of each changes"], "method": "Plane-wave PAW DFT in VASP 6.6.1 (a patched build, r10), at 0 K and without spin, in a neutral periodic cell, Sr₄Ba₄Ti₄Zr₄O₂₄. It has a cutoff of 600 eV, mostly the GW potentials, a correction for Pulay stress, and 8 k-points, moved a quarter of a step off Γ. The learned potential PET-MAD searched for distortions from 34 shaken starts, and PBEsol relaxed its lowest 3 minima and went on from the lowest. Each functional relaxed the atoms and the lattice itself, and went on downhill wherever a vibration at Γ was unstable, alone or with a strain, whose stiffness was taken from the learned potential. So only distortions with this cell's period were tried. Force constants are by central differences: along all 117 directions in PBEsol, and along the soft and polar ones (19 in r²SCAN+rVV10 and 20 in the LDA) in the others, with PBEsol's between the rest. Optical permittivities and Born charges are by perturbation theory, which VASP doesn't have for meta-GGAs. So each permittivity that is labelled r²SCAN+rVV10 has that functional's structure and forces, but PBEsol's optical part and Born charges on that structure. For fields of 1 MV/cm, the atoms are relaxed at fixed strain under the field's forces on their zero-field Born charges, with the symmetry that the field leaves. Gaps are on a finer mesh through Γ. A hybrid's is for the r²SCAN+rVV10 structure, as PBEsol's gap there plus the hybrid's change from it on a coarse mesh. The dielectric-dependent hybrid is PBE0 with its share of exact exchange set to 1 over PBEsol's mean optical permittivity there.", "definitions": "Permittivities are relative and at fixed strain, for one domain with classical ions at 0 K, and have no part from moving walls, hopping defects or carriers. a, b and c are the conventional axes of the ideal perovskite structure, as this cell deforms them. Where it shears them, values along a, b and c are along the three perpendicular directions that lie nearest to them. A mean is a third of the trace. A numerical range is for every force constant being 0.1 eV/Å² stiffer or softer, and a permittivity is given as over a value where a direction that carries a dipole is too flat to resolve. The permittivity between two fields is the change in electric displacement over the change in field, each applied to the relaxed cell. An axis's soft mode is the lowest transverse vibration that gives at least a tenth of the ions' permittivity along it, or else the one that gives most. Where several give about a tenth, a slight change in the forces can change which that is. A negative frequency is an imaginary one. A polar distortion is one that allows a polarisation which the ions on their ideal sites wouldn't, and may be only a dopant's off-centring. Shifts are from the nearest ideal sites, less the anions' mean shift. Their polarisation has no part from the electrons, and includes that of the atoms that move around a dopant or vacancy, which isn't ferroelectricity. Space groups hold within 0.012 Å, and coordinations are Hoppe's effective ones. A cell's framework is the bonds of the cations on Ti's sites, up to 1.3 times each one's mean length. The cell counts as its phase while it keeps most of the ideal framework's bonds, gains few others, and keeps roughly its shape, so it may be tilted, distorted, or rebuilt around a dopant.", "known_errors": ["Against measurements, where the first method is judged by marks that were set beforehand. In these checks alone, a cell with any polar distortion counts as having a 1/ε of 0, since none of the measured crystals is ferroelectric.", "1/ε of titanates and KTaO₃ at room temperature, in r²SCAN+rVV10, PBEsol and the LDA: 5 values are off by a mean 46%, 61% and 32%, or with signs −43%, −61% and −12% (mark 20%). That misses. Scored again afterwards, with each polar cell's own permittivity: 5 values are off by a mean 36%, 42% and 32%, or with signs −33%, −41% and −12%.", "1/ε of rutile, titanates and BaZrO₃ under 50 K, in r²SCAN+rVV10, PBEsol and the LDA: 6 values are off by a mean 32%, 49% and 31%, or with signs −27%, −49% and −2.7% (mark 20%). That misses.", "1/ε between undoped oxides or their axes, in r²SCAN+rVV10, PBEsol and the LDA: 20 changes are off by 23%, 24% and 26% of their mean size (mark 50%); the sign is right in 20, 20 and 20 of 20 (mark 80%). That passes. Scored again afterwards, with each polar cell's own permittivity: 20 changes are off by 24%, 26% and 26% of their mean size; the sign is right in 20, 19 and 20 of 20.", "Whether a crystal, alloy or strained film is ferroelectric when cold, in r²SCAN+rVV10, PBEsol and the LDA: it's right in 17, 15 and 17 of 19 (mark 80%). That passes.", "SrTiO₃'s permittivity between ±1 MV/cm at room temperature, from a fit that is probably extrapolated, and which of two directions in rutile a field lowers more, in r²SCAN+rVV10, PBEsol and the LDA: 1 value is off by 39%, 54% and 17%, or with signs 39%, 54% and 17% (mark 30%); the sign is right in 1, 1 and 1 of 1 (mark 100%). That misses.", "Undoped oxides' soft modes at room temperature, in r²SCAN+rVV10, PBEsol and the LDA: 11 values are off by a mean 17%, 27% and 15%, or with signs −14%, −27% and −9% (mark 15%). That misses.", "Undoped oxides' lattice constants at room temperature, in r²SCAN+rVV10, PBEsol and the LDA: 12 values are off by a mean 0.2%, 0.3% and 1.2%, or with signs −0.2%, −0.3% and −1.2% (mark 0.5%). That passes.", "Undoped oxides' optical permittivity, which for the first method is PBEsol's on its structure, in r²SCAN+rVV10, PBEsol and the LDA: 7 values are off by a mean 15%, 16% and 15%, or with signs 15%, 16% and 15% (mark 10%). That misses.", "Undoped oxides' gaps, mostly optical ones, in HSE06, the dielectric-dependent hybrid, r²SCAN+rVV10, PBEsol and the LDA: 18 values are off by a mean 8%, 6%, 29%, 42% and 40%, or with signs −2.6%, 3.0%, −29%, −42% and −40% (mark 10%); 11 changes are off by 38%, 20%, 38%, 48% and 43% of their mean size (mark 50%); the sign is right in 10, 11, 10, 9 and 10 of 11 (mark 80%). That passes.", "No superlattice has a check against measurements.", "Undoped SrTiO₃ is slightly ferroelectric here in r²SCAN+rVV10 and PBEsol, but not in the LDA, so a change that undoes this can raise its permittivity. The real crystal isn't polar even when cold, because of its ions' quantum motion, which is left out here.", "A ferroelectric cell's permittivity is that of one frozen domain. So a dopant or strain that makes it more polar can lower it here, and yet raise it at room temperature, by bringing the Curie point nearer. No such permittivity has a check against measurements.", "A finer k-mesh moved a soft mode's force constant by up to 0.1 eV/Å² in rutile, anatase and SrTiO₃, which is about 3% of a permittivity of 100, and 30% of one of 1,000. Equivalent axes can differ by as much. Four cases were repeated whole on finer meshes, which moved their gaps by under 1%.", "In the first 63 repeats in Quantum ESPRESSO, with other potentials, PBEsol's 1/ε differed by a median 3%. Soft crystals differed more: KTaO₃'s permittivity was about 330 here and 2,500 there, and BaO's 109 and 75.", "The learned potential slightly favours polar forms. Of the first 135 cells that were searched again from another seed, two ended lower, by 1 and 4 meV per formula unit. "], "doubts": ["Some of these results are doubtful; see the notes after them."], "static_permittivity_normal_to_the_layers": {"r²SCAN+rVV10": 49.7, "PBEsol": 53.6, "LDA": 48.5}, "static_permittivity_along_a_b_c": {"r²SCAN+rVV10": [36.8, 36.8, 49.7], "PBEsol": [39.7, 39.7, 53.6], "LDA": [41.7, 41.7, 48.5]}, "mean_static_permittivity": {"r²SCAN+rVV10": 41.1, "PBEsol": 44.4, "LDA": 44.0}, "principal_static_permittivities": {"r²SCAN+rVV10": [30.7, 42.9, 49.8], "PBEsol": [33.1, 46.4, 53.6], "LDA": [34.5, 48.5, 48.9]}, "optical_permittivity_along_a_b_c": {"PBEsol on the r²SCAN+rVV10 structure": [5.12, 5.12, 5.37], "PBEsol": [5.12, 5.12, 5.38], "LDA": [5.22, 5.22, 5.44]}, "normal to the layers": {"static_permittivity's_numerical_range": {"r²SCAN+rVV10": [48.5, 51.3], "PBEsol": [51.9, 55.9], "LDA": [47.2, 50.1]}, "permittivity_between_fields_of_±1_MV_per_cm": {"r²SCAN+rVV10": 49.5, "PBEsol": 53.4, "LDA": 48.7}, "polarisation_gained_in_each_field_uC_per_cm2": {"r²SCAN+rVV10": [4.4, 4.18], "PBEsol": [4.85, 4.44], "LDA": [4.31, 4.14]}, "energy_stored_in_each_field_J_per_cm3": {"r²SCAN+rVV10": [2.21, 2.05], "PBEsol": [2.43, 2.18], "LDA": [2.19, 2.05]}}, "soft_mode_along_a_b_c_per_cm": {"r²SCAN+rVV10": [131, 131, 156], "PBEsol": [125, 125, 191], "LDA": [131, 131, 199]}, "its_share_of_the_ions'_permittivity": {"r²SCAN+rVV10": [0.08, 0.08, 0.13], "PBEsol": [0.1, 0.1, 0.54], "LDA": [0.11, 0.11, 0.56]}, "the_cell's_lowest_and_highest_optical_vibration_per_cm": {"PBEsol": [61, 802]}, "gap_eV": {"r²SCAN+rVV10": 3.1, "PBEsol": 2.74, "LDA": 2.58, "HSE06": 4.26, "dielectric-dependent hybrid": 4.47}, "dielectric-dependent_hybrid's_share_of_exact_exchange": 0.192, "space_group": {"r²SCAN+rVV10": "Pc, with a polar distortion", "PBEsol": "Pc, with a polar distortion", "LDA": "Pc, with a polar distortion"}, "a_b_c_A": {"r²SCAN+rVV10": [4.068, 4.068, 4.045], "PBEsol": [4.056, 4.056, 4.034], "LDA": [4.009, 4.009, 4.011]}, "angles_deg": {"r²SCAN+rVV10": [89.9, 90.1, 90.2], "PBEsol": [89.9, 90.1, 90.3], "LDA": [89.8, 90.2, 90.2]}, "volume_per_formula_unit_A3": {"r²SCAN+rVV10": 66.96, "PBEsol": 66.37, "LDA": 64.45}, "mean_polar_shift_of_Ti_along_a_b_c_A": {"r²SCAN+rVV10": [-0.141, 0.141, -0.057], "PBEsol": [-0.142, 0.142, -0.059], "LDA": [-0.121, 0.121, -0.061]}, "polarisation_of_the_ions'_shifts_by_formal_charges_uC_per_cm2": {"r²SCAN+rVV10": 17.2, "PBEsol": 18.3, "LDA": 16.0}, "mean_angle_at_the_anions_that_join_octahedra_deg": {"r²SCAN+rVV10": 167.3, "PBEsol": 166.3, "LDA": 166.3}, "what_explains_them_in_r²SCAN+rVV10": {"by_element": {"Sr": {"mean_bond_A": 2.765, "shortest_bond_A": 2.603, "coordination": 10.3, "largest_shift_A": 0.16, "mean_PBEsol_born_charge_along_a_b_c_e": [2.54, 2.54, 2.65]}, "Ba": {"mean_bond_A": 2.85, "shortest_bond_A": 2.709, "coordination": 10.8, "largest_shift_A": 0.14, "mean_PBEsol_born_charge_along_a_b_c_e": [2.74, 2.74, 2.74]}, "Ti": {"mean_bond_A": 1.931, "shortest_bond_A": 1.858, "coordination": 4.9, "largest_shift_A": 0.21, "mean_PBEsol_born_charge_along_a_b_c_e": [5.58, 5.58, 6.11]}, "Zr": {"mean_bond_A": 2.085, "shortest_bond_A": 2.06, "coordination": 6.0, "largest_shift_A": 0.05, "mean_PBEsol_born_charge_along_a_b_c_e": [6.1, 6.1, 6.53]}, "O": {"largest_shift_A": 0.43, "mean_PBEsol_born_charge_along_a_b_c_e": [-2.83, -2.83, -3.01]}}, "framework's_bonds": {"ideal": 48, "lost": 0, "new": 0}, "valence_edge": {"over_the_mean_potential_at_the_oxygen_cores_eV": 121.87, "elements'_shares": {"O": 0.99}}, "conduction_edge": {"over_the_mean_potential_at_the_oxygen_cores_eV": 124.98, "elements'_shares": {"Ti": 0.85, "O": 0.12}}}, "changes": {"from": "perovskite SrTiO₃, stress-free", "1000 over the mean static permittivity": {"r²SCAN+rVV10": 22.8, "PBEsol": 19.4, "LDA": 21.3, "methods_agree_on_the_sign": "yes"}, "the gap, in eV": {"r²SCAN+rVV10": 0.72, "PBEsol": 0.62, "LDA": 0.6, "HSE06": 0.77, "dielectric-dependent hybrid": 1.05, "methods_agree_on_the_sign": "yes"}}, "r²SCAN+rVV10_structure": {"cell_A": [[8.137, -0.017, -0.01], [-0.017, 8.137, 0.01], [-0.01, 0.01, 8.091]], "fractional_positions": {"Sr": "0.9919 0.0074 0.0119; 0.9926 0.5081 0.0119; 0.4926 0.0081 0.0119; 0.4919 0.5074 0.0119", "Ba": "0.9977 0.0026 0.4866; 0.9974 0.5023 0.4866; 0.4974 0.0023 0.4866; 0.4977 0.5026 0.4866", "Ti": "0.2367 0.2633 0.2438; 0.2367 0.7633 0.2438; 0.7367 0.2633 0.2438; 0.7367 0.7633 0.2438", "Zr": "0.2498 0.2506 0.7526; 0.2494 0.7502 0.7526; 0.7494 0.2502 0.7526; 0.7498 0.7506 0.7526", "O": "0.2636 0.2475 0.0112; 0.0088 0.2432 0.2388; 0.2568 0.9912 0.2388; 0.2508 0.2436 0.4894; 0.0011 0.2973 0.7648; 0.2027 0.9989 0.7648; 0.2525 0.7364 0.0112; 0.0085 0.7534 0.2461; 0.2466 0.4915 0.2461; 0.2564 0.7492 0.4894; 0.0008 0.7009 0.7549; 0.2991 0.4992 0.7549; 0.7525 0.2364 0.0112; 0.5085 0.2534 0.2461; 0.7466 0.9915 0.2461; 0.7564 0.2492 0.4894; 0.5008 0.2009 0.7549; 0.7991 0.9992 0.7549; 0.7636 0.7475 0.0112; 0.5088 0.7432 0.2388; 0.7568 0.4912 0.2388; 0.7508 0.7436 0.4894; 0.5011 0.7973 0.7648; 0.7027 0.4989 0.7648"}}, "notes_on_the_results": {"doubts": ["In r²SCAN+rVV10, PBEsol and the LDA the cell is polar, so its permittivity may be a frozen ferroelectric's, and far from that at room temperature."]}, "run_times": ["a search with the learned potential PET-MAD, 3 runs (20 to 40 atoms): 70 to 274 s each on 16 vCPUs (AMD EPYC, Intel Xeon).", "PBEsol relaxation in VASP, 4 runs (40 atoms): 384 to 572 s each on 32 vCPUs (AMD EPYC).", "PBEsol forces on displaced atoms in VASP, 4 runs (40 atoms): 1,134 to 2,336 s each on 32 vCPUs (AMD EPYC, Intel Xeon).", "r²SCAN+rVV10 relaxation in VASP, 2 runs (40 atoms): 1,145 to 1,416 s each on 32 vCPUs (AMD EPYC, Intel Xeon).", "PBEsol permittivity and Born charges by perturbation theory in VASP, 2 runs (40 atoms): 2,688 to 2,777 s each on 32 vCPUs (AMD EPYC).", "r²SCAN+rVV10 forces on displaced atoms in VASP, 5 runs (40 atoms): 1,104 to 1,432 s each on 32 vCPUs (AMD EPYC, Intel Xeon).", "r²SCAN+rVV10 relaxation under constant forces in VASP, 3 runs (40 atoms): 710 to 1,537 s each on 32 vCPUs (AMD EPYC).", "r²SCAN+rVV10 levels on a fine mesh in VASP (40 atoms): 997 s on 32 vCPUs (AMD EPYC).", "PBEsol relaxation under constant forces in VASP, 2 runs (40 atoms): 323 to 400 s each on 32 vCPUs (AMD EPYC, Intel Xeon).", "PBEsol levels on a fine mesh in VASP, 2 runs (40 atoms): 590 to 637 s each on 32 vCPUs (AMD EPYC).", "LDA relaxation in VASP (40 atoms): 515 s on 32 vCPUs (AMD EPYC).", "LDA forces on displaced atoms in VASP, 3 runs (40 atoms): 292 to 1,127 s each on 32 vCPUs (AMD EPYC, Intel Xeon).", "LDA permittivity and Born charges by perturbation theory in VASP (40 atoms): 2,713 s on 32 vCPUs (AMD EPYC).", "LDA relaxation under constant forces in VASP, 2 runs (40 atoms): 358 to 389 s each on 32 vCPUs (AMD EPYC, Intel Xeon).", "LDA levels on a fine mesh in VASP (40 atoms): 478 s on 32 vCPUs (Intel Xeon).", "HSE06 single point in VASP, 3 runs (20 to 40 atoms): 317 to 731 s each on 32 vCPUs (AMD EPYC).", "dielectric-dependent hybrid single point in VASP (40 atoms): 1,023 s on 32 vCPUs (AMD EPYC).", "PBEsol relaxation in VASP, 6 runs (20 atoms): 125 to 1,376 s each on 16 vCPUs (AMD EPYC, Intel Xeon).", "PBEsol forces on displaced atoms in VASP, 3 runs (20 atoms): 1,087 to 1,289 s each on 16 vCPUs (AMD EPYC).", "r²SCAN+rVV10 relaxation in VASP, 4 runs (20 atoms): 293 to 1,271 s each on 16 vCPUs (AMD EPYC, Intel Xeon).", "PBEsol permittivity and Born charges by perturbation theory in VASP, 2 runs (20 atoms): 784 to 1,308 s each on 16 vCPUs (AMD EPYC).", "r²SCAN+rVV10 forces on displaced atoms in VASP, 5 runs (20 atoms): 593 to 1,099 s each on 16 vCPUs (AMD EPYC).", "LDA relaxation in VASP, 2 runs (20 atoms): 296 to 856 s each on 16 vCPUs (AMD EPYC).", "LDA forces on displaced atoms in VASP, 3 runs (20 atoms): 135 to 508 s each on 16 vCPUs (AMD EPYC).", "PBEsol levels on a fine mesh in VASP, 2 runs (20 atoms): 147 to 176 s each on 16 vCPUs (AMD EPYC, Intel Xeon)."]}